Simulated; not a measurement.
{"formula": "Pb2NbO2(SeO3)2Cl", "space_group": "P2_1", "property": "relaxed structure and ground state", "method": {"name": "AM05", "program": "VASP 6.6.1", "in_general": "The crystal is relaxed with density functional theory in VASP, a plane-wave PAW code, using AM05, a GGA functional, with spin. DFT starts from a learned potential's guess (PET-MAD or PET-OMat) where that lies near the starting structure, and from the starting structure too where the guess goes far. A few collinear magnetic orders are tried wherever a moment survives, and the relaxation keeps the starting symmetry unless such an order lowers it. All this is at 0 K, for perfectly ordered crystals, without zero-point energy, spin–orbit coupling, a Hubbard U or long-range dispersion forces. VASP gives the energies, forces and stresses, and our own optimiser moves the atoms and the cell, with the stress corrected for the finite cutoff.", "caveats": ["Spin–orbit coupling, which is left out, may narrow this gap. In our tests on 186 insulators with lead, pooled over methods from PBE and r²SCAN to hybrids and G₀W₀, it took 0.3 eV off the gap in the median, and up to 1.4."]}, "structure": {"cell": {"a": 8.808, "b": 5.439, "c": 10.842, "beta": 112.73}, "sites": [["Pb", "2a", 0.182, 0, 0.2082], ["Pb", "2a", 0.3213, 0.4453, 0.5242], ["Nb", "2a", 0.3433, 0.436, 0.9286], ["Se", "2a", 0.118, 0.9333, 0.79], ["Se", "2a", 0.4791, 0.435, 0.2675], ["Cl", "2a", 0.1641, 0.9291, 0.4628], ["O", "2a", 0.0875, 0.3905, 0.2698], ["O", "2a", 0.1323, 0.2086, 0.875], ["O", "2a", 0.178, 0.7201, 0.9207], ["O", "2a", 0.315, 0.3667, 0.1227], ["O", "2a", 0.3309, 0.5, 0.7643], ["O", "2a", 0.4199, 0.6913, 0.3293], ["O", "2a", 0.4336, 0.2134, 0.3657], ["O", "2a", 0.4741, 0.1365, 0.9629]], "relaxed_in": "AM05", "starting_structure": "a measured one from the Crystallography Open Database", "before_relaxation": {"space_group": "P2_1", "cell": {"a": 8.511, "b": 5.415, "c": 10.73, "beta": 111.75}, "sites": [["Pb", "2a", 0.1832, 0, 0.1984], ["Pb", "2a", 0.3039, 0.458, 0.5168], ["Nb", "2a", 0.341, 0.4547, 0.9334], ["Se", "2a", 0.1165, 0.9561, 0.7982], ["Se", "2a", 0.4852, 0.449, 0.2735], ["Cl", "2a", 0.1339, 0.9346, 0.4528], ["O", "2a", 0.0914, 0.4043, 0.267], ["O", "2a", 0.1236, 0.2253, 0.8846], ["O", "2a", 0.174, 0.7423, 0.9293], ["O", "2a", 0.3194, 0.3875, 0.1291], ["O", "2a", 0.3281, 0.5164, 0.7678], ["O", "2a", 0.4209, 0.701, 0.3358], ["O", "2a", 0.44, 0.2256, 0.3682], ["O", "2a", 0.4679, 0.1475, 0.9633]]}}, "values": {"volume_Å3_per_atom": 17.11, "density_g_per_cm3": 5.74, "band_gap_eV": 2.43, "least_direct_gap_eV": 2.55, "magnetic_order": "none"}, "measured": ["Measured at an unlisted temperature: a = 8.511 Å, b = 5.415 Å, c = 10.730 Å and β = 111.75° (Cao et al., Chemical Communications, 2013; COD 7109946). The relaxed volume is 4.3% larger. In the measured cell, the relaxed fractional coordinates put every atom within 0.25 Å of its measured place. One Pb atom's nearest Cl in the measured crystal lies at 2.93 Å, and in the relaxed one those two lie 2.85 Å apart. Either the calculation or the measurement may be at fault, since published coordinates are often much less sure than the cell."], "notes_on_the_results": {"notes": ["Relaxed Pb₂NbO₂(SeO₃)₂Cl: space group P2_1, 28 atoms in the primitive cell, 17.11 Å³ per atom, 5.74 g/cm³", "Neighbours: Pb1 has 5 O (4 at 2.47 to 2.65 and 1 at 3.01 Å) and 1 Cl at 2.85 Å [1 more O at 3.17 Å]. Pb2 has 6 O at 2.49 to 2.90 Å and 2 Cl at 2.93 and 3.09 Å. Nb has 6 O at 1.78 to 2.24 Å [NbO₆ octahedron, uneven bonds, angles 76 to 102°]. Se1 and Se2 have 3 O at 1.69 to 1.75 Å [SeO₃ trigonal pyramid]. Cl has 3 Pb (1 at 2.85, 1 at 2.93 and 1 at 3.09 Å). O1 has 1 Se at 1.69 Å and 2 Pb at 2.47 and 2.75 Å. O2 has 1 Se at 1.74 Å, 1 Nb at 2.12 Å (Se–O–Nb 122°) and 1 Pb at 3.01 Å. O3 has 1 Se at 1.75 Å and 1 Nb at 2.10 Å (Se–O–Nb 121°). O4 has 1 Se at 1.71 Å, 1 Nb at 2.24 Å (Se–O–Nb 118°) and 1 Pb at 2.65 Å. O5 has 1 Nb at 1.78 Å and 1 Pb at 2.59 Å (Nb–O–Pb 162°). O6 and O7 have 1 Se at 1.71 to 1.75 Å and 3 Pb at 2.49 to 2.90 Å. O8 has 2 Nb at 1.92 and 1.95 Å (152° apart). The shortest Nb–Nb distance is 3.76 Å and Pb–Pb 3.98 Å.", "Elemental Cl couldn't be calculated in AM05, so there is no formation energy.", "Elemental O couldn't be calculated in AM05, so there is no formation energy.", "Magnetism: no moments survive from a start with parallel spins.", "Band gap (AM05): 2.43 eV, indirect, from a point near k = (0.01, 0.42, −0.49) to Γ. The least direct gap is 2.55 eV, at the zone-boundary point k = (0, 0, 0.5). Spin–orbit coupling, which is left out, may narrow this gap. In our tests on 186 insulators with lead, pooled over methods from PBE and r²SCAN to hybrids and G₀W₀, it took 0.3 eV off the gap in the median, and up to 1.4. Here k is in the reciprocal axes of the conventional cell."]}, "run_times": {"this_calculation": ["The learned potential PET-MAD, first guess at the structure, which DFT may not use (28 atoms): 14 s on 4 vCPUs (AMD EPYC).", "VASP, AM05 single point, 2 runs (28 atoms): 2.2 min (12 k-points, spin-polarised, light settings) and 2.7 min (50 k-points) on 32 vCPUs.", "The learned potential PET-OMat, finite-difference Hessian to precondition DFT's relaxation (28 atoms): 13 s on 4 vCPUs (AMD EPYC).", "VASP, AM05 relaxation (28 atoms, 12 k-points, 7 steps): 20 min on 32 vCPUs (AMD EPYC).", "VASP, AM05 single point with band energies (28 atoms, 24 k-points, bands at 98 k-points): 12 min on 32 vCPUs (AMD EPYC).", "Together these used 20 vCPU-hours."]}}